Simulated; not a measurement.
{"formula": "K2Li2ThS4", "space_group": "C2/m", "property": "electric field gradients and quadrupole couplings", "method": {"name": "r²SCAN", "program": "dft", "known_error": "In our tests on 74 crystals, 83 quadrupole couplings of various elements lay typically 10% from the measured ones, and within 25% four times in five, though small ones can be far off."}, "notes": ["The gradients are for atoms at rest. Vzz is the tensor's principal value of largest size. A coupling is the size of eQVzz/h, for the isotope's tabulated quadrupole moment Q (Stone, IAEA, INDC(NDS)-0833, 2021). A site's number counts its element's sites in the structure's order.", "Spin–orbit coupling is left out, which can move the gradients at and beside Th. In our tests it moved some heavy elements' by next to nothing, and Bi's in Bi₂Se₃ by over half.", "We haven't compared a gradient at Th with measurement, so the known error doesn't cover it.", "The remaining notes are on the crystal's structure and ground state.", "The gap in r²SCAN is typically 20 to 30% too narrow, by our tests."], "caution": "Some of these results are doubtful; see the notes after them.", "structure": {"cell": {"a": 14.983, "b": 4.152, "c": 7.537, "beta": 110.73}, "sites": [["K", "4i", 0.1395, 0, 0.5646], ["Li", "4i", 0.3158, 0, 0.0108], ["Th", "2a", 0, 0, 0], ["S", "4i", 0.1981, 0, 0.1693], ["S", "4i", 0.4814, 0, 0.2351]], "relaxed_in": "r²SCAN", "starting_structure": "a calculated one from the Alexandria database"}, "values": {"sites": {"K": {"Vzz_1e21_V_per_m2": -0.44, "asymmetry": 0.76, "isotope": "39K", "quadrupole_coupling_size_MHz": 0.636, "highest_NQR_line_MHz": 0.347}, "Li": {"Vzz_1e21_V_per_m2": 0.04, "asymmetry": 0.88, "Vzz_axis": "at 70° to its shortest bond (to S)", "isotope": "7Li", "quadrupole_coupling_size_MHz": 0.039, "highest_NQR_line_MHz": 0.022}, "Th": {"Vzz_1e21_V_per_m2": 18.6, "asymmetry": 0.01, "isotope": "229Th", "quadrupole_coupling_size_MHz": 1399, "highest_NQR_line_MHz": 420}, "S1": {"Vzz_1e21_V_per_m2": 1.35, "asymmetry": 0.73, "isotope": "33S", "quadrupole_coupling_size_MHz": 2.27, "highest_NQR_line_MHz": 1.23}, "S2": {"Vzz_1e21_V_per_m2": -0.69, "asymmetry": 0.36, "isotope": "33S", "quadrupole_coupling_size_MHz": 1.16, "highest_NQR_line_MHz": 0.592}}}, "ground_state": {"method": "r²SCAN", "program": "dft", "energy_above_hull_meV_per_atom": 20, "magnetic_order": "none"}, "notes_on_the_results": {"notes": ["Where the asymmetry is near 1, Vzz's sign and axis say little."]}, "run_times": {"this_property": ["r²SCAN single point with electric field gradients (9 atoms, 200 k-points): 19 s on 4 vCPUs (Intel Xeon)."]}}